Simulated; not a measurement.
{"formula": "ErNiGa2", "space_group": "Cmcm", "property": "orbital make-up of the electronic states", "method": {"name": "r²SCAN, with Löwdin's projections of the states", "program": "our DFT code", "known_error": "In our tests on 61 crystals, our DFT code and VASP agreed within 0.05 eV on a centre and 1 point on a share nine times in ten, but another choice of orbitals often changes a share by 10 to 60% of itself, and typically moves a centre by 0.1 eV, or by 0.3 for an early metal's d and 0.7 for a metal's p."}, "notes": ["Our DFT code projects the states on free atoms' orbitals, made orthogonal by Löwdin's method, and our own script averages over energy, so counts and shares are approximate.", "A shell's centre is the mean energy of the middle 80% of its filled states, over all its element's atoms, and its marks are the means around their 10% and 90% points. Its count includes its share of the bonds, so a formally empty shell has one too.", "Energies are from the Fermi level, and states are counted down to −12 eV, or −17 for Er 5d, Ga 4s and Ga 4p. A shell may have gaps between its marks, so its centre is a mean and needn't be a level. Weight in a distant band can pull a mark far out, and the centre too.", "Densities of states are of both spins, and are converged to about 5%, except beside narrow peaks and in dips. Those at the Fermi level are averaged over about 0.1 eV, so beside a steep edge they take in its tail.", "The rest of the states lies in shells that aren't named, such as most elements' outer s, or in no orbital, as between the atoms. Most metals' empty p shells aren't projected on, so their neighbours' counts and shares take in part of that weight.", "The d shell of Er is wide enough to take in part of the neighbours' states, so its weight in the filled states and at the Fermi level can be too high.", "The remaining notes are on the crystal's structure and ground state.", "Er is calculated as trivalent, with its 4f electrons held in the core, so their moment and levels are left out. Its PAW file is pslibrary's, regenerated with an added f projector that was set by agreement with VASP."], "caution": "The crystal's structure or ground state is in some doubt; see the notes after the results.", "values": {"filled_shells": {"Er 5d": {"electrons_per_atom": 2.2, "centre_eV": -2.62, "lower_mark_eV": -7.0, "upper_mark_eV": -0.3}, "Ni 3d": {"electrons_per_atom": 8.8, "centre_eV": -2.0, "lower_mark_eV": -3.1, "upper_mark_eV": -1.0}, "Ga 4s": {"electrons_per_atom": 1.1, "centre_eV": -6.72, "lower_mark_eV": -9.3, "upper_mark_eV": -2.6}, "Ga 4p": {"electrons_per_atom": 2.3, "centre_eV": -3.03, "lower_mark_eV": -7.3, "upper_mark_eV": -0.6}}, "states_at_the_fermi_level_per_eV_per_atom": 0.36, "mean_states_per_eV_per_atom_in_ranges_from_the_fermi_level": {"−1.5 to 0 eV": 0.7, "−0.3 to 0 eV": 0.48, "0 to 0.3 eV": 0.28, "0 to 1.5 eV": 0.35}, "shares_at_the_fermi_level_percent": {"Er 5d": 38, "Ga 4p": 32, "Ni 3d": 21, "Ga 4s": 3, "the rest": 6}, "states_at_the_fermi_level_per_eV_per_atom_of_its_element": {"Er 5d": 0.54, "Ni 3d": 0.3, "Ga 4s": 0.021, "Ga 4p": 0.23}}, "structure": {"cell": {"a": 4.077, "b": 9.922, "c": 6.57}, "sites": [["Er", "4c", 0, 0.0725, 0.25], ["Ni", "4c", 0, 0.7904, 0.25], ["Ga", "8f", 0, 0.3562, 0.054]], "relaxed_in": "r²SCAN", "starting_structure": "a calculated one from the Materials Project"}, "ground_state": {"method": "r²SCAN", "program": "our DFT code", "energy_above_hull_meV_per_atom": 0, "magnetic_order_without_4f_moments": "none"}, "notes_on_the_results": {"notes": ["Within 1.5 eV of the Fermi level the density of states, per eV and atom and averaged over about 0.1 eV, is highest (1.18) at the lower end of that range. Within 1.5 eV of the Fermi level it is lowest (0.22) at +0.50 eV.", "The remaining notes are on the crystal's structure and ground state.", "Learned potentials relaxed some other structures of this formula and put them higher, and DFT didn't calculate them, so one may still be lower."]}, "run_times": {"this_property": ["Our DFT code, r²SCAN single point with density of states (8 atoms, 600 k-points, 2,890-point k-mesh for the density of states): 24 s on 16 vCPUs (AMD EPYC)."]}}